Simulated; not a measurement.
{"formula": "Y3ScO6", "space_group": "Ia-3", "property": "core-level binding energy in X-ray photoemission", "of": {"line": "O 1s"}, "method": {"name": "HSE06 without the valence electrons' spin–orbit coupling, with a core electron taken out of one atom in a supercell of 40 atoms, and the valence electrons relaxed (ΔSCF)", "program": "dft", "known_error": "In our tests without moments, this calculation in HSE06 missed 25 measured lines of B to Ti by 0.45 eV on average, mostly on the low side."}, "notes": ["The hole leaves the supercell charged. The DFT code adds 0.65 eV for its periodic images, with the electrons' permittivity of 3.9 that it gives in r²SCAN.", "Counted from the valence band's top, an energy tells as much of that top as of the atom's charge, and a spectrum that is counted from the Fermi level would lie higher.", "The energies are the calculation's own, with no measured line to set their scale. In the supercell, the DFT code's search for a lower state of the electrons was off. Satellites, vibrations and surfaces are left out.", "The remaining notes are on the crystal's structure and ground state.", "The gap in r²SCAN is typically 20 to 30% too narrow, by our tests."], "caution": "The crystal's structure or ground state is in some doubt; see the notes after the results.", "values": {"binding_energy_from_the_valence_band_top_eV": 526.01, "counted_from": "the valence band's top"}, "structure": {"cell": {"a": 10.421}, "sites": [["Y", "24d", 0.2856, 0, 0.25], ["Sc", "8a", 0, 0, 0], ["O", "48e", 0.0921, 0.1357, 0.6277]], "relaxed_in": "r²SCAN", "starting_structure": "an ordered model of a disordered alloy, made by putting other elements into a structure from the Materials Project or the Crystallography Open Database and relaxing it with the learned potential PET-OMat"}, "ground_state": {"method": "r²SCAN", "program": "dft", "energy_above_hull_meV_per_atom": 29, "magnetic_order": "none"}, "notes_on_the_results": {"notes": ["The same calculation in plain r²SCAN gives 527.44 eV. Part of that difference is the core's own, and alike in all of the element's crystals.", "The remaining notes are on the crystal's structure and ground state.", "The crystal lies 29 meV per atom above another structure of this formula, one built by analogy with a form of Ho₃ScO₆, in space group R-3."]}, "run_times": {"this_property": ["HSE06 single point (40 atoms, 2×2×2 k-mesh): 23 s on 16 vCPUs (AMD EPYC).", "r²SCAN DFPT permittivity and Born charges with their ground state (40 atoms, 3×3×3 k-mesh, further k-points of its own for the field's response): 36 s on 16 vCPUs (AMD EPYC).", "pydefect, image-charge correction: 2 s on 4 vCPUs (AMD EPYC).", "HSE06 ΔSCF core-level binding energy from a ground state and a spin-polarised core-hole run (40 atoms, 2×2×2 k-mesh): 15 min on 16 vCPUs (AMD EPYC).", "r²SCAN single point (40 atoms, 2×2×2 k-mesh): 13 s on 4 vCPUs (AMD EPYC).", "r²SCAN ΔSCF core-level binding energy from a ground state and a spin-polarised core-hole run (40 atoms, 2×2×2 k-mesh): 41 s on 16 vCPUs (AMD EPYC).", "Together these used 4.5 vCPU-hours."]}}